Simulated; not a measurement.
{"formula": "C11H11ClO3", "space_group": "P2_1", "property": "electric field gradients and quadrupole couplings", "method": {"name": "r²SCAN+rVV10", "program": "dft", "known_error": "In our tests on 74 crystals, 83 quadrupole couplings of various elements lay typically 10% from the measured ones, and within 25% four times in five, though small ones can be far off."}, "notes": ["The gradients are for atoms at rest. Vzz is the tensor's principal value of largest size. A coupling is the size of eQVzz/h, for the isotope's tabulated quadrupole moment Q (Stone, IAEA, INDC(NDS)-0833, 2021). A site's number counts its element's sites in the structure's order.", "Our tests had no ²H. Where water or a CH₃, NH₃ or NH₄ group turns, a measured coupling is an average, and can be far smaller.", "The remaining notes are on the crystal's structure and ground state.", "In a crystal of molecules, the gap in r²SCAN+rVV10 was typically 35 to 45% narrower than by G₀W₀ in our tests."], "caution": "Some of these results are doubtful; see the notes after them.", "values": {"sites": {"C1": {"Vzz_1e21_V_per_m2": -3.49, "asymmetry": 0.67}, "C2": {"Vzz_1e21_V_per_m2": 1.91, "asymmetry": 0.26}, "C3": {"Vzz_1e21_V_per_m2": 3.23, "asymmetry": 0.92}, "C4": {"Vzz_1e21_V_per_m2": 2.09, "asymmetry": 0.58}, "C5": {"Vzz_1e21_V_per_m2": 1.84, "asymmetry": 0.27}, "C6": {"Vzz_1e21_V_per_m2": 2.34, "asymmetry": 0.52}, "C7": {"Vzz_1e21_V_per_m2": 1.97, "asymmetry": 0.04}, "C8": {"Vzz_1e21_V_per_m2": -4.17, "asymmetry": 0.74}, "C9": {"Vzz_1e21_V_per_m2": 1.27, "asymmetry": 0.4}, "C10": {"Vzz_1e21_V_per_m2": 0.84, "asymmetry": 0.63}, "C11": {"Vzz_1e21_V_per_m2": 3.87, "asymmetry": 0.29}, "H1": {"Vzz_1e21_V_per_m2": 2.84, "asymmetry": 0.1, "isotope": "2H", "quadrupole_coupling_size_MHz": 0.196, "highest_NQR_line_MHz": 0.152}, "H2": {"Vzz_1e21_V_per_m2": 2.8, "asymmetry": 0.09, "isotope": "2H", "quadrupole_coupling_size_MHz": 0.194, "highest_NQR_line_MHz": 0.15}, "H3": {"Vzz_1e21_V_per_m2": 3.01, "asymmetry": 0.05, "isotope": "2H", "quadrupole_coupling_size_MHz": 0.208, "highest_NQR_line_MHz": 0.159}, "H4": {"Vzz_1e21_V_per_m2": 2.69, "asymmetry": 0.04, "isotope": "2H", "quadrupole_coupling_size_MHz": 0.186, "highest_NQR_line_MHz": 0.141}, "H5": {"Vzz_1e21_V_per_m2": 2.82, "asymmetry": 0.1, "isotope": "2H", "quadrupole_coupling_size_MHz": 0.195, "highest_NQR_line_MHz": 0.151}, "H6": {"Vzz_1e21_V_per_m2": 3.04, "asymmetry": 0.07, "isotope": "2H", "quadrupole_coupling_size_MHz": 0.21, "highest_NQR_line_MHz": 0.161}, "H7": {"Vzz_1e21_V_per_m2": 2.79, "asymmetry": 0.03, "isotope": "2H", "quadrupole_coupling_size_MHz": 0.193, "highest_NQR_line_MHz": 0.146}, "H8": {"Vzz_1e21_V_per_m2": 2.85, "asymmetry": 0.04, "isotope": "2H", "quadrupole_coupling_size_MHz": 0.197, "highest_NQR_line_MHz": 0.149}, "H9": {"Vzz_1e21_V_per_m2": 2.8, "asymmetry": 0.04, "isotope": "2H", "quadrupole_coupling_size_MHz": 0.193, "highest_NQR_line_MHz": 0.147}, "H10": {"Vzz_1e21_V_per_m2": 2.77, "asymmetry": 0.04, "isotope": "2H", "quadrupole_coupling_size_MHz": 0.191, "highest_NQR_line_MHz": 0.145}, "H11": {"Vzz_1e21_V_per_m2": 2.73, "asymmetry": 0.03, "isotope": "2H", "quadrupole_coupling_size_MHz": 0.189, "highest_NQR_line_MHz": 0.143}, "O1": {"Vzz_1e21_V_per_m2": 13.4, "asymmetry": 0.05, "isotope": "17O", "quadrupole_coupling_size_MHz": 8.28, "highest_NQR_line_MHz": 2.48}, "O2": {"Vzz_1e21_V_per_m2": -14.7, "asymmetry": 0.04, "isotope": "17O", "quadrupole_coupling_size_MHz": 9.11, "highest_NQR_line_MHz": 2.73}, "O3": {"Vzz_1e21_V_per_m2": 16.2, "asymmetry": 0.44, "isotope": "17O", "quadrupole_coupling_size_MHz": 10.1, "highest_NQR_line_MHz": 2.91}, "Cl": {"Vzz_1e21_V_per_m2": 35.2, "asymmetry": 0.13, "Vzz_axis": "towards a neighbouring C", "isotope": "35Cl", "quadrupole_coupling_size_MHz": 69.6, "highest_NQR_line_MHz": 34.9}}}, "structure": {"cell": {"a": 7.207, "b": 5.566, "c": 12.796, "beta": 92.04}, "sites": [["C", "2a", 0.0538, -0.0034, 0.2915], ["C", "2a", 0.1591, 0.1998, 0.2995], ["C", "2a", 0.1506, 0.0706, 0.1328], ["C", "2a", 0.1625, 1, 0.0262], ["C", "2a", 0.2214, 0.2486, 0.1978], ["C", "2a", 0.2431, 0.12, 0.9468], ["C", "2a", 0.2505, 0.9924, 0.8491], ["C", "2a", 0.2552, 0.9056, 0.5908], ["C", "2a", 0.269, 0.6953, 0.5195], ["C", "2a", 0.3234, 0.3655, 0.9624], ["C", "2a", 0.3423, 0.0358, 0.7617], ["H", "2a", 0.0227, 0.3907, 0.6541], ["H", "2a", 0.1008, 0.8257, 0.0095], ["H", "2a", 0.1892, 0.3002, 0.3702], ["H", "2a", 0.1288, 0.646, 0.4923], ["H", "2a", 0.1732, 0.8249, 0.845], ["H", "2a", 0.3102, 0.3941, 0.176], ["H", "2a", 0.2447, 0.4645, 0.0195], ["H", "2a", 0.3214, 0.4679, 0.8901], ["H", "2a", 0.3366, 0.543, 0.558], ["H", "2a", 0.3446, 0.7497, 0.4509], ["H", "2a", 0.4679, 0.3574, 0.9917], ["O", "2a", 0.0471, 0.9161, 0.1917], ["O", "2a", 0.178, 0.0932, 0.5711], ["O", "2a", 0.3439, 0.8607, 0.6852], ["Cl", "2a", 0.4872, 0.2744, 0.7376]], "relaxed_in": "r²SCAN+rVV10", "starting_structure": "a measured one from the Crystallography Open Database"}, "ground_state": {"method": "r²SCAN+rVV10", "program": "dft", "energy_above_hull_meV_per_atom": 273, "magnetic_order": "none"}, "notes_on_the_results": {"notes": ["Among the atoms of Cl, Vzz lies along 2 different directions.", "By Löwdin's projections, Cl's p orbital along the axis of Vzz holds 1.27 electrons, and the two across it 1.92 each on average. These counts move charge from anions to cations, so they compare only between sites with like neighbours, and to about 0.03 electron. In our tests such counts followed large changes of a gradient, but not always those of about 10%.", "Where the asymmetry is near 1, Vzz's sign and axis say little.", "The remaining notes are on the crystal's structure and ground state.", "Its volume ends 6% smaller than in the measured structure from which it began. The calculation leaves out thermal and zero-point expansion."]}, "run_times": {"this_property": ["r²SCAN+rVV10 single point with electric field gradients (52 atoms, 80 k-points): 16 s on 16 vCPUs (AMD EPYC).", "r²SCAN+rVV10 single point (52 atoms, 80 k-points): 27 s on 16 vCPUs (AMD EPYC).", "Together these used 11 vCPU-minutes."]}}